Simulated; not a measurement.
{"step": "AlHBr* → AlH* + Br*", "face": "Al₃Ti(110)", "about": "Part of a network of reactions for the thermal atomic layer deposition of Al3Ti on itself. The slab was cut from the crystal at rev-vdW-DF2's lattice (a = 3.833, c = 8.610 Å), and is 8.1 Å thick, with its lowest 57% of atoms held and Al outermost. In rev-vdW-DF2 it had the lowest surface energy of 23 endings of 9 low-index faces that aren't polar, each in its smallest cell, at chemical potentials midway between those of the film's equilibria with its two neighbouring solids. In rev-vdW-DF2's tests of this slab with Cl, CO and an adatom, a finer k-mesh than the energies' moved an energy of adsorption by up to 0.03 eV (1.9%), a wider cell (where the site was the same) by 0.007 eV (0.5%), and more held layers by 0.07 eV (4.5%), where the percentages are of those energies' mean size.", "method": "Plane-wave PAW DFT in our DFT code. rev-vdW-DF2 made the structures and vibrations, from starts that learned potentials proposed, and r²SCAN+rVV10, optB88-vdW and RPBE are single points on those structures. optB88-vdW is close kin to rev-vdW-DF2, so their agreement shows little, and RPBE has no dispersion, so it binds large fragments too weakly. A star marks what is adsorbed. Each fragment is alone in its cell on a clean face, where a film that grows is crowded and rough. Energies are electronic, with no zero-point energy unless they say so. The slab is Al66Ti18, with its lowest 48 atoms held, in a cell of 1.40 nm² by 25 Å, with a dipole correction. Its k-mesh is 2×2 shifted for structures and 3×3 shifted for energies, which are extrapolated from a Gaussian smearing of 0.2 eV. Each energy had a search for lower electronic states. rev-vdW-DF2's also tested for a magnet, and the other methods have spin only where it found one. Wavenumbers are with the slab held still, so by the reduced mass the stretch of a bond to one of its atoms is too low, by up to about half where that atom is much the lighter. Reactants and products are each at their lowest found, and apart, from runs that aren't among those timed here. Atoms count as bonded within 1.22 times the sum of their covalent radii plus 0.1 Å, and hollows of different stacking aren't told apart.", "search": "The learned potential PET-MAD began 18 scans and 40 guesses with the bonds half made, and refined the lowest, which it also tried at 24 other places. Another learned potential climbed from 32 copies of the lowest tops. DFT tried 2 of the lowest paths, and a lower one may exist. Moves between sites and conformers are taken to be faster than the step. One calculator jumped between all these structures, which is the likely cause of any warning on its trajectory's energy.", "known_errors": ["Against 15 barriers of small molecules on Ru, Rh, Ir and NiAl, derived from measurements (three are those of functionals that match molecular beams, one of them RPBE), the mean absolute error was 0.41 eV (46% of the mean size) in rev-vdW-DF2, 0.50 (55%) in r²SCAN+rVV10, 0.35 (39%) in optB88-vdW and 0.16 (18%) in RPBE. On average rev-vdW-DF2 put the 7 from the gas 0.56 eV (77%) too low, the 5 splittings on the surface 0.29 eV (31%) too low and the 3 recombinations 0.28 eV (22%) too high. In rev-vdW-DF2, 29 differences between them of over 0.2 eV (0.87 on average) were 58% off, and 86% had the right sign. So rev-vdW-DF2 missed our pass mark (0.2 eV and 25%, with differences under 50% off and 85% right in sign). RPBE met it. Trends between faces are barely tested. No measured case had a halogen, a precursor or a large ligand, or was on Mo or a silicide.", "In all 26 whole reactions that were checked against tabulated enthalpies (of metal halides, carbonyls and RuO₄), all four methods put the way from the gaseous precursor to the film too far uphill, by a mean 1.6 to 1.9 eV a molecule (47% to 57% of the mean size). Their spread doesn't show this error, and how it's shared among the steps is unknown.", "A random 162 steps were searched again on PET-MAD alone, about three times as hard and from another seed. In rev-vdW-DF2 its top was over 0.1 eV lower (about 14% of a typical barrier) in 24, and that much higher in 11. Only 10 of the lower ones were converged saddles that lead to the products, and those were at most 0.5 eV lower.", "As a test of the program alone, VASP made r²SCAN+rVV10 single points on the same structures for 1099 steps of smaller fragments without spin. Its barriers differed from our DFT code's by a mean 0.004 eV (0.6% of their mean size), and by at most 0.03."], "outcome": "The top is a saddle that was converged on DFT's forces, with a negative curvature along its mode. DFT relaxations from its two sides gave the structures before and after it. Those could stop at 0.05 eV/Å, so either may be a shelf and no true minimum.", "top_above_the_reactants_eV": {"rev-vdW-DF2": 0.21, "r²SCAN+rVV10": 0.29, "optB88-vdW": 0.22, "RPBE": 0.29, "range": "0.08 eV, 32% of their mean size (0.08 eV without RPBE)"}, "reaction_energy_eV": {"rev-vdW-DF2": 0.23, "r²SCAN+rVV10": 0.29, "optB88-vdW": 0.24, "RPBE": 0.29, "range": "0.06 eV, 23% of their mean size (0.06 eV without RPBE)", "signs": "agree"}, "rates": {"about": "By transition-state theory, at kT/h over the highest in free energy of the top and the two sides, with no tunnelling, diffusion or count of equivalent paths. Where two fragments meet, a constant is per site, and is to be multiplied by both coverages. The adsorbate's atoms vibrate harmonically on a rigid slab, with imaginary modes and those under 50 cm⁻¹ raised to that, which understates the entropy of what is loosely bound.", "°C": [200, 300, 400], "forward": {"rev-vdW-DF2_zero_point_change_to_the_top_eV": -0.03, "rev-vdW-DF2_prefactor_over_the_top_at_300_°C_per_s": "5.0e+12", "log10_rate_constant_per_s": {"rev-vdW-DF2": [10.7, 11.1, 11.4], "r²SCAN+rVV10": [9.9, 10.4, 10.8], "optB88-vdW": [10.6, 11.1, 11.3], "RPBE": [9.9, 10.4, 10.8], "range": [0.8, 0.7, 0.6], "range_without_RPBE": [0.8, 0.7, 0.6]}}, "backward": {"rev-vdW-DF2_zero_point_change_to_the_top_eV": 0.0, "rev-vdW-DF2_prefactor_over_the_top_at_300_°C_per_s": "1.5e+12", "log10_rate_constant_per_s": {"rev-vdW-DF2": [12.4, 12.4, 12.4], "r²SCAN+rVV10": [12.2, 12.2, 12.2], "optB88-vdW": [12.4, 12.4, 12.3], "RPBE": [12.1, 12.1, 12.1], "range": [0.3, 0.3, 0.3], "range_without_RPBE": [0.2, 0.2, 0.2]}}}, "in_rev-vdW-DF2": {"apart": {"AlHBr*": "Al to 4 Al and 1 Ti; H to 1 Al", "AlH*": "Al to 4 Al and 1 Ti", "Br*": "Br to 2 Al"}, "along_the_path": {"before": {"eV_against_the_top_on_the_structures_mesh": -0.17, "parting_Al1–Br2_Å": 2.54, "bonded": "Al to 4 Al and 1 Ti; Br to 1 Al"}, "top": {"eV_against_the_top_on_the_structures_mesh": 0.0, "parting_Al1–Br2_Å": 3.17, "bonded": "Al to 4 Al and 1 Ti; Br to 2 Al"}, "after": {"eV_against_the_top_on_the_structures_mesh": -0.02, "parting_Al1–Br2_Å": 3.67, "bonded": "Al to 4 Al and 1 Ti; Br to 2 Al"}}, "at_the_top": {"bonds_to_the_slab_Å": {"Al1–Ti(s)": [2.59], "Al1–Al(s)": [2.9, 2.9, 2.9, 2.92], "Br2–Al(s)": [2.5, 2.92]}, "own_bonds_Å": {"Al1–H3": 1.59}, "bader_charge_e": -0.81, "bader_charges_e": {"Al1": 0.65, "Br2": -0.77, "H3": -0.69}, "work_function_eV": {"clean": 4.3, "with_it": 4.58}, "d_band_centre_of_the_bonded_atoms_when_clean_eV": 1.23, "largest_move_of_a_slab_atom_Å": 0.08, "wavenumbers_cm-1": "44i 36 84 137 163 256 365 444 1846", "structure_Å": "Al1 0.00 0.00 1.30; Br2 2.36 -1.85 2.32; H3 -0.36 0.11 2.85; Ti(s) 0.03 -0.01 -1.29; Al(s) 1.42 2.17 0.00; Al(s) -1.37 -2.19 -0.02; Al(s) -1.37 2.20 -0.04; Al(s) 1.41 -2.20 0.04; Al(s) 4.13 -2.14 0.02"}}, "run_times": ["a search for a fragment's poses with the learned potential PET-MAD (87 atoms): 153 s on 16 vCPUs (AMD EPYC).", "a search for a step's saddles with the learned potential PET-MAD (87 atoms): 583 s on 16 vCPUs (Intel Xeon).", "rev-vdW-DF2 search for a saddle and its ends in our DFT code, with the learned potential PET-MAD choosing the steps (87 atoms): 388 s on 16 vCPUs (AMD EPYC).", "rev-vdW-DF2 relaxation of a slab in our DFT code (84 atoms): 22 s on 16 vCPUs (AMD EPYC).", "rev-vdW-DF2 single point on a slab in our DFT code, with a search for lower electronic states, 3 runs (84 to 87 atoms): 16 to 400 s each on 16 vCPUs (AMD EPYC, Intel Xeon).", "r²SCAN+rVV10 single point on a slab in our DFT code, with a search for lower electronic states, 2 runs (84 to 87 atoms): 87 to 266 s each on 16 vCPUs (AMD EPYC, Intel Xeon).", "optB88-vdW single point on a slab in our DFT code, with a search for lower electronic states, 2 runs (84 to 87 atoms): 23 to 118 s each on 16 vCPUs (AMD EPYC, Intel Xeon).", "RPBE single point on a slab in our DFT code, with a search for lower electronic states, 2 runs (84 to 87 atoms): 18 to 21 s each on 16 vCPUs (AMD EPYC).", "searches for saddles and their ends with a learned potential, and not DFT (87 atoms): 24 s on one shared H100.", "rev-vdW-DF2 force constants of an adsorbate by finite differences in our DFT code (87 atoms): 890 s on 16 vCPUs (Intel Xeon)."]}